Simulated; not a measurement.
{"formula": "KBrO3", "space_group": "R3m", "property": "refractive index and optical absorption", "method": {"name": "r²SCAN by independent particles, moved to HSE06's gap, without excitons, local fields, phonons or spin–orbit coupling", "program": "dft", "known_error": "In our tests on 54 crystals with direct gaps over 1.2 eV, it missed the refractive index measured below the gap by 3% on average, while Abbe numbers were about a quarter too high, and absorption near the edge was often only half the measured."}, "notes": ["Local fields, which are strong in a molecule or a molecular ion, would lower the index most along its bonds, and can halve the birefringence.", "Coordinates of k are in the reciprocal axes of the conventional cell.", "The remaining notes are on the crystal's structure and ground state.", "The gap in r²SCAN is typically 20 to 30% too narrow, by our tests."], "caution": "Some of these results are doubtful; see the notes after them.", "structure": {"cell": {"a": 5.955, "c": 8.268}, "sites": [["K", "3a", 0, 0, 0], ["Br", "3a", 0, 0, 0.4918], ["O", "9b", 0.1468, 0.8532, 0.4081]], "relaxed_in": "r²SCAN", "starting_structure": "a measured one from the Crystallography Open Database"}, "values": {"refractive_index_at_long_wavelengths": 1.74, "electronic_permittivity": 3.03, "refractive_index_at_589_nm": 1.77, "refractive_index_at_589_nm_by_polarisation": {"across c": 1.84, "along c": 1.61}, "birefringence_at_long_wavelengths": 0.214, "birefringence_at_589_nm": 0.231, "abbe_number": 34, "onset_of_direct_absorption_at_1_per_μm_eV": 5.2, "onset_above_band_gap_eV": 0.0, "onset_of_direct_absorption_at_10_per_μm_eV": 5.58, "direct_absorption_at_589_nm_per_μm": 0, "efficiency_of_an_ideal_solar_cell_0.5_μm_thick_by_direct_absorption_percent": 0.0}, "measured": ["The measured refractive index is 1.678, for light polarised in the basal plane, on a powder (Swanson et al., NBS Circular 539, 1957).", "An index that is measured with visible or near-infrared light lies above its long-wavelength limit, and the more so the nearer the light is to the gap.", "Measured: refractive index 1.68 (rhombohedral, single crystal, at 589 nm, in the basal plane).", "Measured: refractive index 1.54 (rhombohedral, single crystal, at 589 nm, along c).", "Measured: refractive index 1.599 (trigonal, at 589 nm, along c)."], "ground_state": {"method": "r²SCAN", "program": "dft", "energy_above_hull_meV_per_atom": 145, "magnetic_order": "none"}, "notes_on_the_results": {"notes": ["Every transition is moved up by 1.00 eV, which makes the least direct gap 5.20 eV, as in HSE06. That is also its band gap.", "The transition across r²SCAN's least direct gap, at the zone-boundary point k = (0, 0, 1.5), is allowed: its Kane energy 2|p|²/m is 3.78 eV, as a mean over polarisations (5.7 across c and 0.00 along c). That is summed over the 2 transitions within about 0.03 eV of the lowest.", "Some polarisation reaches 1 per μm at 5.20 eV, and at 5.55 eV all of them do, a spread of 0.35 eV. By axis, it is first reached at 5.20 eV across c and 5.55 eV along c.", "Up to 12 eV, the mean ε₂, smoothed, has peaks of 3.2 at 6.6 eV, 3.7 at 8.5 eV, 1.3 at 10.0 eV and 3.6 at 11.4 eV.", "Spin–orbit coupling, which is left out, narrows the band gap by 0.09 eV, and may move the onsets by as much.", "The onsets share the error of HSE06's gap. In our tests on crystals other than halides to which it gave 4 to 6 eV, HSE06 missed 14 measured band gaps by 0.4 eV on average, nearly always too narrow, and 28 edges of absorption by as much, either way."]}, "run_times": {"this_property": ["HSE06 single point with band energies (5 atoms, 80 k-points, bands at 1 k-point): 8 s on 16 vCPUs (AMD EPYC).", "r²SCAN single point with independent-particle optics, 2 runs (5 atoms, 200 k-points): 7 s (1 k-point for the optics, 11 empty bands) and 23 s (18 empty bands) on 4 vCPUs (AMD EPYC).", "Together these used 4.1 vCPU-minutes."]}}